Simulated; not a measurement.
{"formula": "Ba3PdSn2O9", "space_group": "P-3m1", "property": "band gap", "method": {"name": "HSE06, without phonons or spin–orbit coupling, but for the values that name the coupling", "program": "dft", "known_error": "We have no test on such crystals, and in our tests on nine compounds of Pd, Pt or Ir without moments, none an oxide, fluoride or chloride, HSE06 missed the measured gap by 0.3 eV on average, either way."}, "notes": ["The change that spin–orbit coupling makes to the gap is from HSE06 made self-consistent with it."], "structure": {"cell": {"a": 5.794, "c": 7.095}, "sites": [["Ba", "1a", 0, 0, 0], ["Ba", "2d", "1/3", "2/3", 0.3405], ["Pd", "1b", 0, 0, 0.5], ["Sn", "2d", "1/3", "2/3", 0.8332], ["O", "3e", 0.5, 0, 0], ["O", "6i", 0.1651, 0.8349, 0.6661]], "relaxed_in": "r²SCAN", "starting_structure": "a calculated one from the Alexandria database"}, "values": {"band_gap_eV": 1.76, "gap_type": "direct", "valence_top_at": "L", "conduction_bottom_at": "L", "least_direct_gap_eV": 1.76, "band_gap_with_spin_orbit_eV": 1.76, "least_direct_gap_with_spin_orbit_eV": 1.76}, "ground_state": {"method": "r²SCAN", "program": "dft", "energy_above_hull_meV_per_atom": 57, "band_gap_eV": 0.63, "band_gap_with_spin_orbit_eV": 0.63, "magnetic_order": "none"}, "run_times": {"this_property": ["HSE06 single point with band energies, 2 runs (15 atoms): 12 s (18 k-points, bands at 1 k-point) and 41 s (100 k-points, bands at 5 k-points) on 16 vCPUs (AMD EPYC).", "HSE06+SOC single point with band energies (15 atoms, 18 k-points, bands at 1 k-point): 73 s on 16 vCPUs (AMD EPYC).", "Together these used 34 vCPU-minutes."]}}